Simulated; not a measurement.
{"formula": "La2Pd3Ag6", "space_group": "P-62m", "property": "Bader charges", "method": {"name": "r²SCAN, with Bader's analysis of the density", "program": "our DFT code", "known_error": "In our tests on over 100 crystals, our DFT code's and VASP's mean charges of an element differed by 0.01 e in the median, and by about 0.3 e at most, in perchlorates, where our DFT code's match a calculation with all the electrons."}, "notes": ["A Bader charge is not an oxidation state: in a salt it's usually smaller, and in an alloy it also counts how the atoms share the space.", "Our own script averages the atoms' charges, and gives any maximum of the density on a bond between two like atoms of a non-metal or metalloid to those atoms.", "Electrons between the atoms, as in an electride, count as an atom's unless the density has a maximum there."], "values": {"mean_charges_e": {"La": 1.65, "Pd": -0.77, "Ag": -0.16}, "mean_basin_volumes_Å3": {"La": 22.8, "Pd": 23.0, "Ag": 19.4}}, "structure": {"cell": {"a": 7.942, "c": 4.234}, "sites": [["La", "2c", "1/3", "2/3", 0], ["Pd", "3g", 0.4143, 0, 0.5], ["Ag", "3f", 0.2022, 0, 0], ["Ag", "3g", 0.7489, 0, 0.5]], "relaxed_in": "r²SCAN", "starting_structure": "a calculated one from the Alexandria database"}, "ground_state": {"method": "r²SCAN", "program": "our DFT code", "energy_above_hull_meV_per_atom": 82, "magnetic_order": "none"}, "run_times": {"this_property": ["Our DFT code, r²SCAN single point with Bader charges (11 atoms, 588 k-points): 98 s on 4 vCPUs (Intel Xeon)."]}}